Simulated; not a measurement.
{"formula": "Pd2RhO6", "space_group": "P4_2/mnm", "property": "Bader charges", "method": {"name": "r²SCAN, with Bader's analysis of the density", "program": "our DFT code", "known_error": "In our tests on over 100 crystals, our DFT code's and VASP's mean charges of an element differed by 0.01 e in the median, and by about 0.3 e at most, in perchlorates, where our DFT code's match a calculation with all the electrons."}, "notes": ["A Bader charge is not an oxidation state: in a salt it's usually smaller, and in an alloy it also counts how the atoms share the space.", "Our own script averages the atoms' charges, and gives any maximum of the density on a bond between two like atoms of a non-metal or metalloid to those atoms.", "Electrons between the atoms, as in an electride, count as an atom's unless the density has a maximum there.", "The remaining notes are on the crystal's structure and ground state.", "Without a U, r²SCAN can turn an insulating oxide or halide with moments into a metal.", "r²SCAN can give a metal moments that are too large, or that the real one lacks, and can choose the wrong order."], "caution": "The crystal's structure or ground state is in some doubt; see the notes after the results.", "structure": {"cell": {"a": 4.519, "c": 9.377}, "sites": [["Pd", "4e", 0, 0, 0.333], ["Rh", "2a", 0, 0, 0], ["O", "4f", 0.3026, 0.3026, 0], ["O", "8j", 0.3087, 0.3087, 0.3349]], "relaxed_in": "r²SCAN", "starting_structure": "a calculated one from the Alexandria database"}, "values": {"mean_charges_e": {"Pd": 1.57, "Rh": 1.77, "O": -0.82}, "mean_basin_volumes_Å3": {"Pd": 10.9, "Rh": 10.6, "O": 10.5}}, "ground_state": {"method": "r²SCAN", "program": "our DFT code", "energy_above_hull_meV_per_atom": 31, "magnetic_order": "ferromagnetic", "kind_of_order_is_decided_in_this_method": false}, "notes_on_the_results": {"notes": ["The remaining notes are on the crystal's structure and ground state.", "The magnetic order is undecided, since the lowest states are too close to rank with confidence.", "The ground state leaves out spin–orbit coupling, which is strong on Rh, and can change or remove the moments, and with them the order and any gap."]}, "run_times": {"this_property": ["Our DFT code, r²SCAN single point with Bader charges (18 atoms, 512 k-points, spin-polarised): 44 s on 16 vCPUs (Intel Xeon)."]}}